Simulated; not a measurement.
{"material": "amorphous In₆₂Sn₃₈ oxide", "family": "amorphous oxide semiconductors", "design": {"base": "Sn", "second": "In", "second_percent": 62, "third": null, "third_percent": 0, "fourth": null, "fourth_percent": 0}, "nominal_atomic_percent": {"In": 23.05, "O": 62.83, "Sn": 14.13}, "method": "One cell of this glass, which learned potentials quenched from the melt and DFT then relaxed. One cell's values scatter about the glass's. Springs kept the hot anions from pairing. So fast a quench leaves more disorder than a real glass has, and the composition may really crystallise or unmix. VASP then calculated the cells in r²SCAN+rVV10 at one k-point, without spin. A cell counts as relaxed if no force is over 0.15 eV/Å. A learned potential proposes how the ions follow a strain or a field, and directions in which it slides are pinned. That can leave one cell's modulus a fifth too high. The moduli are Voigt's averages, an upper bound. Neighbours are counted within 1.32 times the cation's usual distance to its three nearest anions, and their means are over the cations. The mean bond length averages each kind of bond's median. The formation energy is from the elements' crystals and molecules, whose runs had their own cutoff and k-meshes, with no correction. The electrons' responses are plain r²SCAN's. The spectrum is of independent electrons on a finer mesh, with the empty bands raised by HSE06's shift. Tauc's line is fitted where α is 30,000 to 200,000 per cm, and no gap is given where it ends well below the cells' lowest transitions. The index is at 633 nm, from ε∞ in a finite field, with that spectrum's dispersion.", "check_against_measurements": {"summary": "Against measurements on dense films and bulk glasses of oxides and oxynitrides, this method's mean error, and its root-mean-square error in a change, were: density 1% low and 5% (45 cases); Young's modulus 18% low and 21% (29 cases); index 1% high and 3% (34 cases); dielectric constant κ 3% low and 37% (76 cases); Tauc gap 13% low and 23% (31 cases, and 1 with no value). Over amorphous materials of all sorts, they were 1% high and 2% for 50 bond lengths, and 1% high and 13% for 53 coordination numbers. No formation energy or thermal conductivity was compared.", "properties": {"density": {"bar": "met", "least_change_taken_as_resolved": "12%"}, "Young's modulus": {"bar": "missed, with an error in a change of 21% (23% among films), against a bar of 11% and 64% for predicting no change", "least_change_taken_as_resolved": "26%"}, "refractive index": {"bar": "missed, with an error in a change of 4.1% among films, against a bar of 3.5% and 19% for predicting no change", "least_change_taken_as_resolved": "7%"}, "dielectric constant κ": {"bar": "missed, with an error in a change of 37% (45% among films), against a bar of 15% and 90% for predicting no change", "least_change_taken_as_resolved": "57%"}, "mean bond length": {"bar": "missed, with an error in a change of 2.7% among films, against a bar of 2% and 22% for predicting no change", "least_change_taken_as_resolved": "4%"}, "mean coordination number": {"bar": "missed, with an error in a change of 13% (15% among films), against a bar of 10% and 69% for predicting no change", "least_change_taken_as_resolved": "17%"}}}, "atoms_in_the_cell": {"In": 24, "O": 64, "Sn": 14}, "density_g_per_cm3": 6.903, "youngs_modulus_gpa": 129.512, "mean_coordination": 5.737, "mean_bond_length_angstrom": 2.125, "formation_energy_ev_per_atom": -1.789, "static_dielectric_constant": 15.668, "bulk_modulus_gpa": 128.614, "shear_modulus_gpa": 48.61, "hse06_gap_between_levels_at_gamma_ev": 2.257, "failures": [], "structure_from_the_learned_potential": {"cubic_cell_side_angstrom": 10.95, "positions_angstrom": {"In": [[0.914, 0.486, 2.467], [7.528, 8.541, 10.346], [10.713, 8.832, 8.353], [10.917, 10.228, 5.484], [0.208, 6.488, 4.104], [9.218, 5.556, 9.602], [6.823, 3.389, 2.931], [10.118, 0.249, 10.444], [4.937, 4.357, 10.443], [1.349, 5.723, 9.508], [6.677, 1.231, 10.716], [1.857, 2.84, 10.609], [9.669, 2.491, 8.454], [4.64, 1.064, 5.092], [5.758, 6.468, 2.174], [0.576, 8.407, 0.891], [2.403, 5.463, 1.677], [3.926, 3.885, 7.542], [9.36, 2.24, 4.554], [10.486, 5.167, 6.864], [1.802, 1.171, 7.469], [8.762, 9.825, 2.71], [3.984, 5.459, 4.591], [2.728, 10.729, 10.673]], "O": [[6.513, 5.357, 6.603], [10.634, 6.715, 8.473], [4.791, 0.389, 0.849], [3.058, 1.89, 3.839], [4.302, 10.044, 4.113], [5.673, 1.625, 3.272], [2.508, 7.186, 8.582], [4.574, 8.379, 6.793], [9.417, 9.669, 6.811], [3.383, 3.632, 1.006], [10.92, 2.061, 0.3], [5.028, 4.549, 3.047], [10.374, 10.304, 1.431], [6.209, 10.547, 6.172], [7.594, 5.499, 2.989], [9.481, 0.18, 4.169], [6.809, 9.407, 3.36], [4.451, 8.189, 2.284], [3.775, 5.708, 6.573], [10.666, 3.608, 5.465], [1.196, 9.886, 3.848], [2.696, 1.403, 9.365], [1.5, 7.251, 2.598], [3.614, 0.318, 6.809], [5.449, 8.706, 10.891], [0.317, 2.409, 3.089], [7.707, 3.634, 5.008], [6.542, 9.026, 8.36], [0.059, 4.159, 8.776], [8.605, 4.208, 7.888], [10.907, 0.881, 8.458], [0.869, 4.578, 0.49], [0.789, 1.165, 5.613], [0.74, 9.686, 10.072], [2.147, 4.723, 3.761], [8.85, 4.691, 0.496], [5.715, 6.847, 4.291], [3.127, 7.513, 4.708], [10.341, 5.178, 2.686], [7.223, 7.827, 6.021], [9.697, 7.905, 2.995], [6.23, 0.533, 8.756], [5.926, 2.911, 0.81], [3.596, 9.476, 9.282], [7.362, 7.424, 1.2], [2.985, 4.304, 9.402], [8.245, 1.623, 6.96], [4.4, 6.031, 0.655], [7.781, 6.877, 9.065], [8.682, 2.581, 2.514], [9.929, 7.262, 0.152], [5.722, 3.51, 8.681], [1.233, 9.08, 6.816], [5.089, 6.339, 9.106], [1.08, 6.271, 5.974], [8.909, 9.8, 9.339], [9.438, 6.246, 5.397], [7.432, 10.362, 0.897], [2.12, 7.04, 0.088], [5.203, 2.832, 6.117], [2.299, 3.073, 6.591], [2.372, 1.3, 1.209], [2.244, 9.651, 1.468], [8.555, 1.647, 10.018]], "Sn": [[7.835, 10.614, 7.616], [10.224, 3.497, 1.528], [2.583, 7.475, 6.644], [3.9, 7.578, 10.143], [5.642, 9.714, 1.709], [1.513, 2.952, 4.72], [5.725, 8.83, 5.016], [6.3, 7.066, 7.706], [4.863, 10.191, 7.904], [9.015, 6.415, 1.755], [4.125, 2.084, 2.034], [6.953, 3.337, 6.972], [7.551, 5.983, 4.982], [2.789, 8.821, 3.259]]}}, "structure_relaxed_by_dft": {"cubic_cell_side_angstrom": 10.939, "positions_angstrom": {"In": [[0.892, 0.495, 2.492], [7.537, 8.535, 10.33], [10.721, 8.821, 8.346], [10.907, 10.205, 5.47], [0.205, 6.512, 4.1], [9.198, 5.529, 9.596], [6.806, 3.387, 2.906], [10.102, 0.246, 10.435], [4.928, 4.359, 10.441], [1.341, 5.726, 9.507], [6.672, 1.264, 10.673], [1.83, 2.838, 10.584], [9.684, 2.481, 8.392], [4.641, 1.057, 5.085], [5.748, 6.472, 2.177], [0.582, 8.402, 0.896], [2.402, 5.443, 1.693], [3.916, 3.875, 7.549], [9.326, 2.236, 4.57], [10.481, 5.169, 6.859], [1.811, 1.139, 7.454], [8.753, 9.821, 2.705], [3.978, 5.435, 4.61], [2.71, 10.72, 10.653]], "O": [[6.498, 5.348, 6.612], [10.606, 6.706, 8.468], [4.785, 0.408, 0.841], [3.049, 1.885, 3.838], [4.28, 10.029, 4.145], [5.664, 1.618, 3.262], [2.49, 7.192, 8.578], [4.58, 8.37, 6.788], [9.412, 9.642, 6.785], [3.377, 3.615, 0.995], [10.885, 2.056, 0.304], [5.002, 4.543, 3.043], [10.366, 10.29, 1.431], [6.223, 10.539, 6.152], [7.577, 5.493, 2.976], [9.479, 0.186, 4.157], [6.802, 9.427, 3.352], [4.468, 8.202, 2.285], [3.758, 5.702, 6.587], [10.645, 3.556, 5.528], [1.173, 9.84, 3.826], [2.704, 1.412, 9.347], [1.511, 7.238, 2.597], [3.624, 0.32, 6.804], [5.452, 8.696, 10.87], [0.31, 2.426, 3.098], [7.677, 3.65, 5.002], [6.556, 9.022, 8.352], [0.068, 4.142, 8.78], [8.594, 4.204, 7.874], [10.907, 0.857, 8.433], [0.859, 4.574, 0.506], [0.829, 1.131, 5.581], [0.749, 9.68, 10.064], [2.132, 4.709, 3.775], [8.832, 4.683, 0.506], [5.707, 6.842, 4.293], [3.126, 7.492, 4.7], [10.33, 5.182, 2.697], [7.235, 7.811, 6.012], [9.68, 7.902, 3.006], [6.233, 0.547, 8.724], [5.948, 2.935, 0.803], [3.602, 9.474, 9.268], [7.358, 7.444, 1.21], [2.978, 4.31, 9.401], [8.247, 1.619, 6.905], [4.394, 6.032, 0.662], [7.758, 6.85, 9.075], [8.671, 2.579, 2.526], [9.919, 7.257, 0.153], [5.724, 3.484, 8.688], [1.258, 9.105, 6.82], [5.077, 6.341, 9.096], [1.061, 6.309, 5.976], [8.917, 9.784, 9.319], [9.424, 6.205, 5.377], [7.441, 10.379, 0.873], [2.114, 7.035, 0.094], [5.187, 2.83, 6.108], [2.29, 3.061, 6.6], [2.34, 1.293, 1.211], [2.27, 9.628, 1.458], [8.55, 1.631, 9.937]], "Sn": [[7.844, 10.603, 7.597], [10.215, 3.498, 1.544], [2.589, 7.485, 6.64], [3.89, 7.578, 10.137], [5.653, 9.722, 1.68], [1.506, 2.944, 4.734], [5.735, 8.825, 5.006], [6.296, 7.063, 7.701], [4.872, 10.181, 7.894], [9.002, 6.412, 1.758], [4.098, 2.074, 2.039], [6.937, 3.328, 6.97], [7.533, 5.952, 4.981], [2.797, 8.811, 3.257]]}}, "run_times": ["melt and quench on the learned potential PET-MAD-S 1.6 (with VASP's single points, to correct its pressure), 6 runs (97 to 102 atoms): 2,914 to 6,738 s each on 16 vCPUs (AMD EPYC).", "r²SCAN+rVV10 relaxation in VASP, 6 runs (97 to 102 atoms): 578 to 2,314 s each on 16 vCPUs (AMD EPYC).", "r²SCAN response to a field in VASP, 4 runs (97 to 102 atoms): 1,902 to 4,080 s each on 16 vCPUs (AMD EPYC, Intel Xeon).", "r²SCAN+rVV10 force constants in VASP, 4 runs (97 to 102 atoms): 699 to 1,230 s each on 16 vCPUs (AMD EPYC).", "r²SCAN+rVV10 elastic constants in VASP, 6 runs (97 to 102 atoms): 1,122 to 2,299 s each on 16 vCPUs (AMD EPYC, Intel Xeon).", "HSE06 levels in VASP, 4 runs (97 to 102 atoms): 212 to 352 s each on 16 vCPUs (AMD EPYC, Intel Xeon).", "r²SCAN optical spectrum in VASP, 4 runs (97 to 102 atoms): 1,245 to 2,155 s each on 16 vCPUs (AMD EPYC, Intel Xeon)."]}